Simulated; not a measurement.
{"formula": "NaEuIrH6", "space_group": "F-43m", "property": "effective masses", "method": {"name": "r²SCAN without spin–orbit coupling or phonons, as the bare bands' conductivity masses, averaged over each edge's carriers at 300 K", "program": "The DFT code and BoltzTraP2 26.3.1", "known_error": "We have no test on magnets or on bands as narrow as its holes', whose masses depend strongly on the functional, and whose real carriers often hop as small polarons."}, "notes": ["The distance to the next band is the least at one k-point, among the states within 0.1 eV of the edge.", "A density-of-states mass is that of one band with both spins which would hold as many carriers.", "Spin–orbit coupling splits a degenerate valence top, and in our tests on nine cubic crystals made the holes' density-of-states mass 1.8 times lighter.", "The moments are held in their order, which a real crystal may have lost at 300 K. Another order, even of nearly the same energy, can halve or double a heavy mass.", "Values are capped at 50 mₑ. A heavier mass is only rough, and the interpolation's noise can make it far too light.", "r²SCAN puts europium's filled 4f states too high, so the holes here may be theirs where a real crystal's aren't.", "The remaining notes are on the crystal's structure and ground state.", "r²SCAN can make the volume of a compound of divalent Eu 5% too small.", "r²SCAN puts europium's filled 4f states too high, so the real gap may be much wider than r²SCAN's.", "With spin–orbit coupling a gap in r²SCAN is usually too narrow, so it needn't be nearer the real one than the gap without.", "r²SCAN can choose the wrong magnetic order, or give one to a crystal that really has none."], "caution": "Some of these results are doubtful; see the notes after them.", "values": {"electron_mass_mₑ": 0.62, "electron_density_of_states_mass_mₑ": 0.8, "effective_density_of_conduction_states_at_300_K_per_cm3": 1.8e+19, "conduction_bottom_at": "X", "distance_to_the_next_conduction_band_of_its_spin_eV": 2.26, "distance_to_the_conduction_bottom_of_the_other_spin_eV": 0.12, "hole_mass_mₑ": "over 50", "hole_density_of_states_mass_mₑ": "over 50", "valence_top_at": "X", "distance_to_the_next_valence_band_of_its_spin_eV": 0.0, "distance_to_the_valence_top_of_the_other_spin_eV": "over 3"}, "structure": {"cell": {"a": 7.366}, "sites": [["Na", "4a", 0, 0, 0], ["Eu", "4b", 0.5, 0.5, 0.5], ["Ir", "4c", 0.25, 0.25, 0.25], ["H", "24g", 0.0227, 0.25, 0.25]], "relaxed_in": "r²SCAN", "starting_structure": "a calculated one, made by putting other elements into a structure from the Materials Project or the Crystallography Open Database and relaxing it with the learned potential PET-OMat"}, "ground_state": {"method": "r²SCAN", "program": "dft", "energy_above_hull_meV_per_atom": 0, "magnetic_order": "ferromagnetic"}, "notes_on_the_results": {"notes": ["Spin–orbit coupling, which is left out, takes much of r²SCAN's gap, so the real masses may be far from these, and even several times lighter.", "Holes, whose edge lies at X: 140 mₑ in all directions. Their density-of-states mass, that of one band with both spins which would hold as many carriers as all their valleys do, is 80 mₑ. Two bands of one spin meet at the edge, to within 5 meV. The other spin's edge lies about 3.53 eV lower.", "The gap of these bands, 0.16 eV, is well under HSE06's, 1.89, so their edges may be other states than the real ones, or have other shapes."]}, "run_times": {"this_property": ["r²SCAN single point with band energies, 3 runs (9 atoms, 8×8×8 k-mesh, spin-polarised): from 20 s (bands at 29 k-points) to 23 s (bands at 59 k-points) on 4 vCPUs (Intel Xeon), summing to 64 s.", "r²SCAN single point with band energies, 2 runs (9 atoms, 8×8×8 k-mesh, bands at 320 k-points, spin-polarised): 15 to 22 s each on 16 vCPUs (Intel Xeon).", "BoltzTraP2, band interpolation and Boltzmann transport (9 atoms, 9 bands, 111 irreducible k-points): 8 s on 4 vCPUs (AMD EPYC).", "Together these used 15 vCPU-minutes."]}}